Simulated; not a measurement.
{"formula": "Y3IrAl3SnSi", "space_group": "P-6", "property": "Bader charges", "method": {"name": "r²SCAN, with Bader's analysis of the density", "program": "our DFT code", "known_error": "In our tests on over 100 crystals, our DFT code's and VASP's mean charges of an element differed by 0.01 e in the median, and by about 0.3 e at most, in perchlorates, where our DFT code's match a calculation with all the electrons."}, "notes": ["A Bader charge is not an oxidation state: in a salt it's usually smaller, and in an alloy it also counts how the atoms share the space.", "Our own script averages the atoms' charges, and gives any maximum of the density on a bond between two like atoms of a non-metal or metalloid to those atoms.", "Electrons between the atoms, as in an electride, count as an atom's unless the density has a maximum there.", "The values leave out spin–orbit coupling."], "structure": {"cell": {"a": 7.063, "c": 4.273}, "sites": [["Y", "3j", 0.4144, 0.0117, 0], ["Ir", "1a", 0, 0, 0], ["Al", "3k", 0.2289, 0.2194, 0.5], ["Sn", "1d", "1/3", "2/3", 0.5], ["Si", "1f", "2/3", "1/3", 0.5]], "relaxed_in": "r²SCAN", "starting_structure": "a calculated one from the Open Quantum Materials Database"}, "values": {"mean_charges_e": {"Y": 1.59, "Ir": -4.19, "Al": 1.29, "Sn": -2.13, "Si": -2.33}, "mean_basin_volumes_Å3": {"Y": 15.8, "Ir": 38.0, "Al": 11.1, "Sn": 35.0, "Si": 30.8}}, "ground_state": {"method": "r²SCAN", "program": "our DFT code", "energy_above_hull_meV_per_atom": 35, "magnetic_order": "none"}, "run_times": {"this_property": ["Our DFT code, r²SCAN single point with Bader charges (9 atoms, 588 k-points): 34 s on 4 vCPUs (AMD EPYC)."]}}